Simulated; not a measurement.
{"formula": "Ta4MoCr", "space_group": "P4/mmm", "property": "optical response and colour of a metal", "method": {"name": "r²SCAN", "program": "dft", "known_error": "In our tests on 21 metals, its reflectance near 633 nm missed the measured one by 4 percentage points in the median, but by 19 to 28 in copper, TiN and AuAl₂, and in an earlier test by 38 in VN."}, "notes": ["The spectrum is that of independent particles, without local fields or spin–orbit coupling. The free electrons' damping isn't calculated, but taken as 0.1 eV. The transitions between bands are smeared by 0.1 eV, and their lifetimes, which would smooth peaks and dips, are left out.", "A reflectance is a flat surface's at normal incidence, and the colour is that of its mirror reflection in daylight. They and ε are means over polarisations. The film is free-standing and has that mean ε, and the sunlight is AM1.5G. The sphere is far smaller than the wavelength, and a value for a range is a mean over photon energy.", "These are the figures of the magnetic order that is given, and can change much with that order. The plasma energy and colour can be far off if the moments are false.", "The lowest plasmon is taken as the first energy at which ε₁ rises through zero with an ε₂ under 2, or under 5 if that zero is sharp. The strongest peak of energy loss can lie far higher. Over 8 eV ε₁ often grazes zero, so the plasmon can be many eV wide, and another zero could have counted. Its energy hasn't been tested against measurement.", "The remaining notes are on the crystal's structure and ground state.", "r²SCAN puts the magnetic metals Cr, Fe and Co too low in energy beside many of their compounds, so one that has been made can seem unstable, most of all where that element is among its competing phases.", "r²SCAN can give a metal moments that are too large, or that the real one lacks, and can choose the wrong order."], "caution": "The crystal's structure or ground state is in some doubt; see the notes after the results.", "values": {"unscreened_plasma_energy_of_free_electrons_eV": 5.93, "least_unscreened_plasma_energy_over_polarisations_eV": 3.58, "polarisation_of_plasmon_and_onset": "across c", "lowest_plasmon_eV": 14.7, "interband_onset_eV": null, "reflectance_percent": {"450 nm": 56, "550 nm": 53, "633 nm": 55, "650 nm": 55}, "permittivity_at_633_nm": {"ε1": 2.5, "ε2": 24}, "interband_ε2": {"0.5 eV": 83, "0.75 eV": 36, "1 eV": 28, "1.25 eV": 25, "1.5 eV": 22, "2 eV": 23, "3 eV": 22, "5 eV": 14}, "colour_CIELAB": {"L*": 78, "a*": 2, "b*": -2, "C*": 3}, "sunlight_absorbed_by_an_opaque_piece_percent": 38, "daylight_through_a_10_nm_film_percent": 19, "width_of_hyperbolic_range_eV": 0.0, "absorption_of_a_small_sphere_in_water_um2_per_um3": {"400 to 700 nm": 11, "700 to 1350 nm": 5.2}, "mean_interband_ε2_from_800_to_2500_nm": 34}, "structure": {"cell": {"a": 3.186, "c": 9.766}, "sites": [["Ta", "2g", 0, 0, 0.3472], ["Ta", "2h", 0.5, 0.5, 0.1624], ["Mo", "1a", 0, 0, 0], ["Cr", "1d", 0.5, 0.5, 0.5]], "relaxed_in": "r²SCAN", "starting_structure": "a calculated one from the Alexandria database"}, "ground_state": {"method": "r²SCAN", "program": "dft", "energy_above_hull_meV_per_atom": 44, "magnetic_order": "antiferromagnetic", "kind_of_order_is_decided_in_this_method": false}, "notes_on_the_results": {"notes": ["The free electrons' plasma energy is 5.93 eV (6.8 across c and 3.6 along c). The plasmon is given for light polarised across c, where the crystal conducts best. That polarisation's ε₁ first rises through zero at 1.55 eV, but with an ε₂ of 23 that is too damped to count as a plasmon. The lowest zero that is sharp, or has little loss, is the plasmon at 14.70 eV.", "For light polarised across c, the ε₂ of the transitions between bands is already over 1 at 0.3 eV, the lowest energy that is looked at, so no onset is given. A clear window, in which it stays under 1 just above the plasmon, is looked for only where the plasmon lies under 5 eV.", "The absorption of a small sphere of it in water has no strong, clear peak between 0.5 and 5 eV, but rises to 39 μm² per μm³ by 5 eV. The sphere's plasmon needs ε₁ near −3.5 and a small ε₂.", "From 2.79 eV to 3.21 eV, ε₁ is negative for one polarisation and positive for another, and that is the widest of several such stretches. But to count as hyperbolic it has to be larger in size than ε₂ in both, and no such range is 0.05 eV wide. Within that stretch it comes nearest at 2.99 eV, where ε is −1.4 + 22i across c and 1.4 + 22i along c.", "The remaining notes are on the crystal's structure and ground state.", "The magnetic order is undecided, since the lowest states are too close to rank with confidence."]}, "run_times": {"this_property": ["r²SCAN single point with independent-particle optics (12 atoms, 484 k-points, 242-point k-mesh for the optics, 204 bands, k·p interpolation between the k-points, spin-polarised): 94 s on 16 vCPUs (AMD EPYC)."]}}